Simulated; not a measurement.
{"formula": "La3Ga", "space_group": "P2_1/m", "property": "electric field gradients and quadrupole couplings", "method": {"name": "r²SCAN", "program": "dft", "known_error": "In our tests on 74 crystals, 83 quadrupole couplings of various elements lay typically 10% from the measured ones, and within 25% four times in five, though small ones can be far off."}, "notes": ["The gradients are for atoms at rest. Vzz is the tensor's principal value of largest size. A coupling is the size of eQVzz/h, for the isotope's tabulated quadrupole moment Q (Stone, IAEA, INDC(NDS)-0833, 2021). A site's number counts its element's sites in the structure's order."], "caution": "Some of these results are doubtful; see the notes after them.", "structure": {"cell": {"a": 6.805, "b": 5.056, "c": 7.179, "beta": 95.76}, "sites": [["La", "2e", 0.099, 0.25, 0.2922], ["La", "2e", 0.6186, 0.25, 0.4157], ["La", "2e", 0.6971, 0.25, 0.9558], ["Ga", "2e", 0.1852, 0.25, 0.78]], "relaxed_in": "r²SCAN", "starting_structure": "a calculated one from the Alexandria database"}, "values": {"sites": {"La1": {"Vzz_1e21_V_per_m2": 7.46, "asymmetry": 0.07, "isotope": "139La", "quadrupole_coupling_size_MHz": 37.2, "highest_NQR_line_MHz": 7.96}, "La2": {"Vzz_1e21_V_per_m2": 4.51, "asymmetry": 0.24, "isotope": "139La", "quadrupole_coupling_size_MHz": 22.5, "highest_NQR_line_MHz": 4.79}, "La3": {"Vzz_1e21_V_per_m2": 9.41, "asymmetry": 0.61, "isotope": "139La", "quadrupole_coupling_size_MHz": 46.8, "highest_NQR_line_MHz": 9.65}, "Ga": {"Vzz_1e21_V_per_m2": -4.1, "asymmetry": 0.49, "Vzz_axis": "along b", "isotope": "69Ga", "quadrupole_coupling_size_MHz": 17.0, "highest_NQR_line_MHz": 8.81}}}, "ground_state": {"method": "r²SCAN", "program": "dft", "energy_above_hull_meV_per_atom": 55, "magnetic_order": "none"}, "notes_on_the_results": {"notes": ["By Löwdin's projections, Ga's p orbital along the axis of Vzz holds 0.75 electrons, and the two across it 0.78 each on average. These counts move charge from anions to cations, so they compare only between sites with like neighbours, and to about 0.03 electron. In our tests an imbalance of under 0.2 electron followed the gradient poorly.", "At La1, La2 and La3, a coarser mesh of k-points may change the gradient by up to a quarter, or by 0.04 × 10²¹ V/m² where it is small.", "The remaining notes are on the crystal's structure and ground state.", "The crystal lies 55 meV per atom above another structure of this formula, one from our own calculations in space group P2_1/c."]}, "run_times": {"this_property": ["r²SCAN single point with electric field gradients, 2 runs (8 atoms): 17 s (756 k-points) and 44 s (1,664 k-points) on 16 vCPUs.", "r²SCAN single point (8 atoms, 360 k-points): 24 s on 16 vCPUs (Intel Xeon).", "Together these used 23 vCPU-minutes."]}}